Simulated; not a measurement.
{"formula": "CdZn3Se4", "space_group": "P-4m2", "property": "point defect", "of": {"defect": "F on Se's site", "site": ["Se", "2g", 0, 0.5, 0.1432]}, "method": {"name": "HSE06 supercell at one k-point, with the atoms held where r²SCAN+rVV10 left them after a search in PBEsol, and corrected for its size", "program": "VASP 6.6.1, with our DFT code for the band gap and the permittivities, and pydefect 0.10.1 for the correction", "known_error": "Twenty donors' levels were 0.13 eV from measured ones on average, but the eight deeper than 0.1 eV were 0.3 off and the worst 1.2."}, "notes": ["Charges from +1 to −1 were calculated, in a supercell of 64 atoms whose images lie 11.5 Å apart. There, at one mean-value k-point, away from Γ, VASP relaxed eleven defect structures with PBEsol, and then, with r²SCAN+rVV10, the best at each charge that the defect held. A relaxation stops, often at its first step in the second functional, once it is predicted to gain under 4 meV more in the first or 8 meV in the second, and that gain is counted. One that runs out of steps may have up to 50 meV left. The size correction (after Kumagai and Oba) uses a static permittivity of 9.5 to 9.6 by axis. Of two sites it is on the one that is lowest at a charge of +1, by 0.23 eV in PBEsol. Its other charges were started only there, and on another site its levels may differ.", "Only the nearest neighbours are listed, so longer bonds may be left out.", "The remaining notes are on the crystal's structure and ground state.", "The gap in r²SCAN+rVV10 is typically 20 to 30% too narrow, by our tests."], "structure": {"cell": {"a": 4.051, "c": 11.604}, "sites": [["Cd", "1a", 0, 0, 0], ["Zn", "1d", 0, 0, 0.5], ["Zn", "2f", 0.5, 0.5, 0.2616], ["Se", "2g", 0, 0.5, 0.1432], ["Se", "2g", 0, 0.5, 0.6192]], "relaxed_in": "r²SCAN+rVV10", "starting_structure": "a calculated one from the Alexandria database"}, "values": {"host_band_gap_eV": 2.11, "stable_charges": [1, -1], "transition_levels": [{"charges": "+1/-1", "above_valence_band_eV": 1.56, "below_conduction_band_eV": 0.54}]}, "ground_state": {"method": "r²SCAN+rVV10", "program": "our DFT code", "energy_above_hull_meV_per_atom": 10, "magnetic_order": "none"}, "notes_on_the_results": {"notes": ["VASP then ran HSE06 on three of the defect's structures and on the perfect cell, with the atoms held. Those are the states that were stable in r²SCAN or might become so, and the hybrid hasn't tested any other charge. The valence-band top is the perfect cell's highest level, moved by r²SCAN's step from its k-point to the true top, and the gap of 2.1 eV is HSE06's by our DFT code.", "As the Fermi level rises through the gap, the defect's charge goes from +1 to −1. (+1/−1) lies 1.56 eV above the valence-band top and 0.54 eV below the conduction-band bottom. It takes more than one electron at once (negative U), and there the charge 0 lies 0.15 eV higher.", "Counting from the valence-band top, the study from r²SCAN+rVV10's energies, in the same gap, has (+1/−1) at 1.35 eV.", "At a charge of +1, it has 2 Zn at 2.03 Å, where Se had 2 Zn at 2.45 Å and 2 Cd at 2.62 Å (of which 2 Cd are now 3.36 to 3.38 Å away), and lies 0.5 Å off the site. At a charge of −1, it has 2 Zn at 2.00 Å, where Se had 2 Zn at 2.45 Å and 2 Cd at 2.62 Å (of which 2 Cd are now 2.95 Å away), and lies 1.2 Å off the site, and 2 Cd atoms have moved 0.7 Å towards the defect's site."]}, "run_times": {"this_property": ["Our DFT code, r²SCAN single point, 2 runs (8 atoms): 9 s (50 k-points) and 14 s (196 k-points) on 4 vCPUs (AMD EPYC).", "Our DFT code, r²SCAN single point with band energies, 3 runs (8 atoms): from 7 s (50 k-points, bands at 3 k-points) to 16 s (50 k-points, bands at 58 k-points) on 4 vCPUs (AMD EPYC), summing to 33 s.", "Our DFT code, HSE06 single point (8 atoms, 50 k-points): 25 s on 16 vCPUs (AMD EPYC).", "Our DFT code, r²SCAN DFPT Γ-point phonons, permittivity and Born charges with their ground state (8 atoms, 100 k-points, 324-point k-mesh for the density and further k-points of its own for the field's response): 54 s on 16 vCPUs (AMD EPYC).", "pydefect, finite-size charge corrections, 12 runs: 2 to 3 s each on 4 vCPUs, summing to 30 s.", "Its runs, timed or not, include those on the perfect crystal, and the semilocal search for the defect's structures."]}}